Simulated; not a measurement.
{"formula": "Ba6Bi2Te3O18", "space_group": "Immm", "property": "orbital make-up of the electronic states", "method": {"name": "r²SCAN, with Löwdin's projections of the states", "program": "our DFT code", "known_error": "In our tests on 61 crystals, our DFT code and VASP agreed within 0.05 eV on a centre and 1 point on a share nine times in ten, but another choice of orbitals often changes a share by 10 to 60% of itself, and typically moves a centre by 0.1 eV, or by 0.3 for an early metal's d and 0.7 for a metal's p."}, "notes": ["Our DFT code projects the states on free atoms' orbitals, made orthogonal by Löwdin's method, and our own script averages over energy, so counts and shares are approximate.", "A shell's centre is the mean energy of the middle 80% of its filled states, over all its element's atoms, and its marks are the means around their 10% and 90% points. Its count includes its share of the bonds, so a formally empty shell has one too.", "What a shell has below the lowest energy that is counted, as in the 2s bands of N, O and F, is left out, so its count can be short.", "Energies are from the valence-band top, and states are counted down to −12 eV, or −17 for Ba 5p, Bi 6s and Te 5s. A shell may have gaps between its marks, so its centre is a mean and needn't be a level. Weight in a distant band can pull a mark far out, and the centre too.", "The shares of the highest filled and the lowest empty state are means over any states that are degenerate with them. Those within 0.3 eV can differ, since a flatter band nearby can outweigh that state.", "The rest of the states lies in shells that aren't named, such as most elements' outer s, or in no orbital, as between the atoms. Most metals' empty p shells aren't projected on, so their neighbours' counts and shares take in part of that weight.", "The empty d shell of Ba is projected on for the shares, and not for the counts.", "The d shell of Ba is wide enough to take in part of the neighbours' states, so its weight in the filled states can be too high.", "These states are calculated without spin–orbit coupling, which would split Ba 5p, Bi 6p and Te 5p.", "The remaining notes are on the crystal's structure and ground state.", "With spin–orbit coupling a gap in r²SCAN is usually too narrow, so it needn't be nearer the real one than the gap without."], "values": {"filled_shells": {"Ba 5p": {"electrons_per_atom": 5.9, "centre_eV": -11.38, "lower_mark_eV": -11.7, "upper_mark_eV": -10.8}, "Bi 6s": {"electrons_per_atom": 1.7, "centre_eV": -7.82, "lower_mark_eV": -11.3, "upper_mark_eV": -0.5}, "Bi 6p": {"electrons_per_atom": 1.2, "centre_eV": -4.91, "lower_mark_eV": -8.6, "upper_mark_eV": -2.4}, "Te 5s": {"electrons_per_atom": 0.7, "centre_eV": -9.5, "lower_mark_eV": -11.4, "upper_mark_eV": -6.8}, "Te 5p": {"electrons_per_atom": 1.3, "centre_eV": -5.44, "lower_mark_eV": -7.2, "upper_mark_eV": -3.4}, "O 2p": {"electrons_per_atom": 5.2, "centre_eV": -2.52, "lower_mark_eV": -6.1, "upper_mark_eV": -1.0}}, "shares_within_0.3_eV_of_the_valence_band_top_percent": {"O 2p": 71, "Bi 6s": 22, "Te 5p": 1, "Ba 5d": 1, "the rest": 5}, "shares_within_0.3_eV_of_the_conduction_band_bottom_percent": {"Bi 6p": 30, "O 2p": 30, "Te 5s": 21, "Te 5p": 2, "Ba 5d": 1, "the rest": 16}, "shares_of_the_highest_filled_state_percent": {"O 2p": 71, "Bi 6s": 23, "Te 5p": 1, "the rest": 4}, "shares_of_the_lowest_empty_state_percent": {"Bi 6p": 30, "O 2p": 28, "Te 5s": 21, "Te 5p": 2, "Ba 5d": 1, "the rest": 18}}, "structure": {"cell": {"a": 6.003, "b": 8.519, "c": 18.053}, "sites": [["Ba", "4g", 0, 0.2776, 0], ["Ba", "8l", 0, 0.2329, 0.3467], ["Bi", "4i", 0, 0, 0.1664], ["Te", "2b", 0, 0.5, 0.5], ["Te", "4j", 0.5, 0, 0.3314], ["O", "4h", 0, 0.278, 0.5], ["O", "8l", 0, 0.2699, 0.1685], ["O", "8m", 0.2699, 0, 0.0771], ["O", "8m", 0.2713, 0, 0.2555], ["O", "8m", 0.275, 0, 0.4058]], "relaxed_in": "r²SCAN", "starting_structure": "a calculated one from the Materials Project"}, "ground_state": {"method": "r²SCAN", "program": "our DFT code", "energy_above_hull_meV_per_atom": 0, "magnetic_order": "none"}, "notes_on_the_results": {"notes": ["The highest energy at which Ba 5p holds most of the states is −10.98 eV, with no empty range between that and the next filled states.", "The remaining notes are on the crystal's structure and ground state.", "Without spin–orbit coupling, a wide gap in r²SCAN of an oxide of Bi is typically within about 10% of the measured edge of absorption."]}, "run_times": {"this_property": ["Our DFT code, r²SCAN single point with density of states, 2 runs (29 atoms, 5×5×5 k-mesh, 10×10×10 k-mesh for the density of states): 95 s to 1.7 min each on 16 vCPUs (AMD EPYC).", "Of these, the runs added for the analysis of the shells (methods run: r²SCAN) used 27 vCPU-minutes.", "Of these, the runs added for the analysis of the band edges (methods run: r²SCAN) used 25 vCPU-minutes.", "A calculation may also rest on runs that weren't added for it."]}}